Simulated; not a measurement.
{"formula": "NaIn(TeO3)2", "space_group": "Pbca", "property": "relaxed structure and ground state", "method": {"name": "B3LYP", "program": "dft", "in_general": "The crystal is relaxed with density functional theory in a plane-wave PAW code, using B3LYP, a hybrid functional that was fitted to molecules, with a fifth of exact exchange, with spin. DFT starts from a learned potential's guess (PET-MAD or PET-OMat) where that lies near the starting structure, and from the starting structure too where the guess goes far. A few collinear magnetic orders are tried wherever a moment survives, and the relaxation keeps the starting symmetry unless such an order lowers it. All this is at 0 K, for perfectly ordered crystals, without zero-point energy, spin–orbit coupling, a Hubbard U or long-range dispersion forces. Here r²SCAN relaxes each crystal first and searches its magnetic orders. B3LYP then relaxes it again on a coarser k-mesh, and its energy is corrected to the usual mesh by the change that r²SCAN shows between the two. In HSE06, where we tested it, that leaves an error of about 2 meV per atom in an insulator, and up to 20 in a metal. Where both functionals give a crystal no moments and a gap of over 0.15 eV, and r²SCAN shows that the coarser mesh displaces its structure, that is corrected in the same way."}, "values": {"volume_Å3_per_atom": 15.87, "density_g_per_cm3": 5.12, "formation_energy_eV_per_atom": -1.356, "band_gap_eV": 4.71, "least_direct_gap_eV": 4.71, "magnetic_order": "none"}, "structure": {"cell": {"a": 8.517, "b": 13.887, "c": 10.737}, "sites": [["Na", "8c", 0.0979, 0.1441, 0.2709], ["In", "8c", 0.2047, 0.0148, 0.0048], ["Te", "8c", 0.028, 0.0789, 0.7176], ["Te", "8c", 0.1568, 0.7474, 0.0186], ["O", "8c", 0.0003, 0.5135, 0.6263], ["O", "8c", 0.0937, 0.7327, 0.6816], ["O", "8c", 0.1073, 0.5313, 0.1351], ["O", "8c", 0.1646, 0.1684, 0.0503], ["O", "8c", 0.1797, 0.5545, 0.8341], ["O", "8c", 0.2342, 0.1369, 0.4815]], "relaxed_in": "B3LYP", "starting_structure": "a measured one from the Crystallography Open Database", "before_relaxation": {"space_group": "Pbca", "cell": {"a": 8.265, "b": 13.568, "c": 10.673}, "sites": [["Na", "8c", 0.1225, 0.145, 0.2648], ["In", "8c", 0.2052, 0.013, 0.0023], ["Te", "8c", 0.0307, 0.0799, 0.7187], ["Te", "8c", 0.1513, 0.7446, 0.0192], ["O", "8c", 0.0008, 0.5136, 0.6263], ["O", "8c", 0.1062, 0.7336, 0.6857], ["O", "8c", 0.1076, 0.533, 0.1338], ["O", "8c", 0.1596, 0.1678, 0.0417], ["O", "8c", 0.1824, 0.5548, 0.8313], ["O", "8c", 0.2391, 0.139, 0.4761]]}}, "measured": ["Measured at 298 K: a = 8.265 Å, b = 13.568 Å and c = 10.673 Å (Bae et al., Inorganic Chemistry, 2014; COD 4341254). The relaxed volume is 6.1% larger. In the measured cell, the relaxed fractional coordinates put every atom within 0.22 Å of its measured place."], "notes_on_the_results": {"notes": ["Relaxed NaIn(TeO₃)₂: space group Pbca, 80 atoms in the primitive cell, 15.87 Å³ per atom, 5.12 g/cm³", "Neighbours: Na has 6 O at 2.42 to 2.92 Å [2 more O at 3.28 to 3.30 Å]. In has 6 O at 2.14 to 2.24 Å [InO₆ octahedron, angles 76 to 103°]. Te1 and Te2 have 3 O at 1.85 to 1.92 Å [TeO₃ trigonal pyramid]. O1 has 1 Te at 1.92 Å, 2 In at 2.21 and 2.24 Å and 1 Na at 2.81 Å. O2 has 1 Te at 1.85 Å and 1 Na at 2.42 Å. O3, O4 and O6 have 1 Te at 1.89 to 1.91 Å, 1 In at 2.14 to 2.22 Å and 1 Na at 2.46 to 2.55 Å. O5 has 1 Te at 1.89 Å, 1 In at 2.15 Å (Te–O–In 137°) and 1 Na at 2.92 Å. The shortest Na–In distance is 3.49 Å and In–In 3.51 Å.", "Formation energy: −1.356 eV per atom, from bcc Na (space group Im-3m), tetragonal In (space group I4/mmm), trigonal Te (space group P3_121) and O₂ molecules.", "Magnetism: no moments.", "r²SCAN had relaxed the crystal to 15.12 Å³ per atom.", "Band gap (B3LYP): 4.71 eV, direct, at Γ. On this structure r²SCAN's gap is 3.51 eV, and direct."]}, "run_times": {"this_calculation": ["The learned potential PET-MAD, first guess at the structure, which DFT may not use (80 atoms): 17 s on 4 vCPUs (AMD EPYC).", "r²SCAN single point, 3 runs (80 atoms): from 29 s to 50 s (both of those: 36 k-points) on 16 vCPUs, summing to 2.1 min.", "r²SCAN single point (80 atoms, 4 k-points): 2.0 min on 4 vCPUs (Intel Xeon).", "r²SCAN relaxation (80 atoms, 12 k-points, 8 steps): 39 s on 16 vCPUs (AMD EPYC).", "B3LYP relaxation (80 atoms, 4 k-points, 7 steps): 3.3 min on 32 vCPUs (Intel Xeon).", "r²SCAN single point with band energies, 2 runs (80 atoms, 12 k-points): 35 s (bands at 6 k-points) and 68 s (bands at 52 k-points) on 16 vCPUs (AMD EPYC).", "B3LYP single point (80 atoms, 4 k-points): 32 s on 32 vCPUs (AMD EPYC).", "Together these used 3.4 vCPU-hours."]}}